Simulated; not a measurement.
{"formula": "Cu2SnS3", "space_group": "Cc", "property": "lattice thermal conductivity", "of": {"temperature_K": 600}, "method": {"name": "the phonons' Boltzmann equation with three-phonon, four-phonon and isotope scattering but none by electrons, and wave-like tunnelling between branches, on forces from r²SCAN", "program": "The DFT code, phono3py 4.13 and FourPhonon 1.3, with our own scripts for the force constants", "known_error": "In our tests near 300 K, some in PBEsol, crystals that were too anharmonic for this method or had imaginary modes came out at 0.3 to 4 times the measured value."}, "notes": ["In r²SCAN the crystal has no gap, or one of under 0.1 eV. Heat that electrons carry, which is most of a good metal's, is left out, and so is their scattering of phonons. In our test, InAs, InSb and black phosphorus, whose calculated gaps are under 0.1 eV, came within 13% of their measured conductivities. Cu, TiC and θ-TaN came within 15% of the lattice's part in published calculations that have that scattering, but W was 4 times as high. Al was about 2 to 3.5 times as high as published even without it. TiN, HfN, TaC and NbC, which were checked for their high values, were 4 to 9 times as high as published lattice parts.", "The supercells' electrons are smeared by 0.2 eV, which weakens any anomaly that comes from the Fermi surface.", "Wavevectors q are in the reciprocal axes of the conventional cell.", "The values leave out spin–orbit coupling.", "The remaining notes are on the crystal's structure and ground state.", "r²SCAN puts Cu's and Ag's filled d levels too high, so such a compound's gap is typically 0.6 to 1.1 eV too narrow, and can close."], "caution": "Some of these results are doubtful; see the notes after them.", "values": {"conductivity_W_per_m_K": null}, "structure": {"cell": {"a": 6.642, "b": 11.502, "c": 6.665, "beta": 109.64}, "sites": [["Cu", "4a", 0, 0.0819, 0], ["Cu", "4a", 0.0098, 0.2477, 0.4995], ["Sn", "4a", 0.0211, 0.4072, 0.0168], ["S", "4a", 0.371, 0.0904, 0.1171], ["S", "4a", 0.3756, 0.2606, 0.6352], ["S", "4a", 0.4062, 0.4155, 0.1353]], "relaxed_in": "r²SCAN", "starting_structure": "a measured one from the Crystallography Open Database"}, "ground_state": {"method": "r²SCAN", "program": "dft", "energy_above_hull_meV_per_atom": 19, "magnetic_order": "none"}, "notes_on_the_results": {"notes": ["The conductivity isn't settled, since in displacements as large as thermal motion's at 600 K the cubic forces are 33.9% of the harmonic ones, and we trust force constants of the lattice at rest only up to 30%. Its phonons' widths are on average 7.3% of their frequencies. The fitted force constants give no imaginary phonon.", "The solution itself came to 2.63 W/(m K), as a mean over directions. That and the figures below may be far off, and count as no values. In our tests, crystals that were too anharmonic mostly came out at 0.4 to 0.9 times their measured conductivities, but CuI at 4 times. The force constants were fitted to the forces in 142 randomly displaced supercells, without the long-range forces of Born charges, which need a gap.", "By direction, the solution came to 2.74 W/(m K) along a, 2.47 along b and 2.74 along c, and its principal values are 2.47, 2.62 and 2.80. The lowest lies along b.", "The heat capacity is 2.03 MJ/(m³ K). In displacements as large as classical thermal motion's, the cubic forces are 34% of the harmonic ones. The strongest bonds set that figure, which says little of a loosely held atom. Over all the modes, most of which carry little heat, the phonons' widths are on average 7.3% of their frequencies, and would be 3.5% without four-phonon scattering. Four-phonon collisions make 27% of the scattering of those that carry the heat.", "Half of the heat is carried by phonons below 32 cm⁻¹, and nine tenths below 68, in a spectrum that reaches 360 and whose widest gap runs from 151 to 226. Half is carried by free paths of over 65 nm, in modes that hold 0.39% of the heat capacity. Half is carried by phonons that are faster than 2.5 km/s, and half by those that live longer than 25 ps. These medians follow whichever modes still carry the heat, so more scattering can raise them.", "By frequency, 20% of the heat is carried below 20 cm⁻¹, and from there, in steps of 10 cm⁻¹, the shares are 20, 25, 14, 8, 4, 2, 2 and 2%, with 3% above 100. By branch, counted from the lowest at each wavevector, the first 6 carry 38, 31, 18, 1, 1 and 1%, and the other 30 together 9%.", "These are the 8 modes with the largest shares of the heat on this mesh of 810 wavevectors, each with its number of equivalent wavevectors, its frequency, speed and lifetime, and their joint share: branch 3 at q = (0, 1/5, 0), ×2, 29 cm⁻¹, 4.9 km/s, 39 ps, 3.1%; branch 3 at q = (0, 0, 1/9), ×2, 30 cm⁻¹, 5.0 km/s, 39 ps, 3.1%; branch 1 at q = (1/9, 1/5, 0), ×4, 19 cm⁻¹, 2.8 km/s, 57 ps, 2.5%; branch 3 at q = (1/9, 0, 0), ×2, 31 cm⁻¹, 5.1 km/s, 28 ps, 2.4%; branch 3 at q = (1/9, 0, −1/9), ×2, 31 cm⁻¹, 4.4 km/s, 34 ps, 2.2%; branch 1 at q = (0, 1/5, 1/9), ×4, 19 cm⁻¹, 3.0 km/s, 45 ps, 2.2%; branch 2 at q = (1/9, 0, 0), ×2, 14 cm⁻¹, 2.5 km/s, 110 ps, 2.1%; branch 2 at q = (0, 1/5, 0), ×2, 17 cm⁻¹, 2.9 km/s, 74 ps, 2.0%. The modes nearest Γ also stand for the longer waves that the mesh misses, so their shares, and those of the lowest frequencies, depend on the mesh. The four-phonon rates are sampled at random, so the lifetime and share of a mode that is scattered mostly that way can be far off.", "It would be 37% higher without four-phonon scattering, the same with one isotope of each element, and the same by relaxation times, which treat every collision as resisting the flow. Tunnelling between modes gives 10% of it, or 0.26 W/(m K), which is left out of the shares of the heat above. Tunnelling isn't calculated again for any figure in grains, with one isotope or without four-phonon scattering. Our own correction for the longest sound waves, which phono3py's mesh samples poorly, gives 15% of the conductivity. In grains of 100 nm, whose walls scatter every phonon, it is 1.66 W/(m K), or 63% as much.", "At 600 K its phonons are strongly damped. Heat then also shifts their frequencies, which is left out, and can change the value by a third or more.", "A separate calculation of its harmonic spectrum, by frozen waves, found no imaginary mode at its own wavevectors."]}, "run_times": {"this_property": ["Drawing of randomly displaced supercells: 2 s on 4 vCPUs (Intel Xeon).", "r²SCAN single point, 146 runs: from 12 s (36 atoms, 24 k-points) to 74 s (60 atoms, 48 k-points) on 16 vCPUs, summing to 74 min.", "phono3py and FourPhonon, phonon Boltzmann transport with three-phonon scattering and randomly sampled four-phonon processes, after a fit of force constants to given forces (12 atoms, 810 three-phonon q-points): 7.4 min on 16 vCPUs (Intel Xeon).", "Together these used 22 vCPU-hours."]}}